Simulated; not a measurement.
{"material": "amorphous Si₈₁B₁₉ oxynitride with 6% N", "nominal_atomic_percent": {"B": 6.67, "N": 3.89, "O": 61.01, "Si": 28.43}, "how_its_cells_were_made": "The learned potential PET-MAD-S 1.6 cooled 6 melts of about 98 atoms (starting temperature 4400 to 4500 K) at 120 K/ps, with its pressure corrected to DFT's, to 45% of their starting temperature, and then to 300 K in a few ps. VASP, in r²SCAN+rVV10 without spin, then relaxed each glass's atoms and volume at 0 K. Springs kept the hot anions from pairing. So fast a quench leaves more disorder than a real glass has, and the composition may really crystallise or unmix.", "cell": "Number 1 of 6. One cell's values scatter about the glass's.", "atoms_in_the_cell": {"B": 6, "N": 4, "O": 59, "Si": 28}, "structure": {"method": "A learned potential's quench, last relaxed in r²SCAN+rVV10 by our DFT code.", "cubic_cell_side_angstrom": 10.995, "positions_angstrom": {"B": [[7.36, 9.0, 3.36], [9.24, 10.54, 7.62], [9.59, 6.73, 4.66], [1.54, 0.38, 6.78], [3.12, 6.96, 7.56], [4.97, 0.18, 3.77]], "N": [[3.84, 6.25, 6.49], [2.6, 8.37, 7.46], [6.59, 6.85, 10.55], [10.34, 5.51, 4.42]], "O": [[8.74, 4.01, 1.68], [5.67, 3.94, 5.95], [10.17, 2.81, 8.48], [4.61, 10.19, 8.57], [2.1, 10.14, 9.47], [5.07, 7.8, 1.66], [7.2, 7.67, 3.07], [6.78, 4.05, 10.74], [7.39, 9.95, 2.38], [10.86, 5.66, 1.58], [8.32, 7.16, 8.31], [2.25, 0.01, 0.89], [6.09, 0.96, 3.58], [1.74, 3.85, 1.85], [7.36, 9.46, 4.65], [8.88, 5.45, 10.31], [1.77, 9.76, 3.18], [9.07, 0.82, 7.12], [6.73, 0.52, 9.32], [1.76, 3.11, 8.6], [6.38, 0.85, 0.94], [7.64, 3.02, 7.72], [0.67, 10.31, 6.8], [0.7, 1.31, 10.14], [3.99, 7.78, 10.36], [6.01, 9.5, 10.78], [4.87, 10.46, 4.91], [10.79, 2.12, 1.78], [8.93, 2.53, 10.87], [5.51, 8.21, 5.99], [3.18, 3.56, 6.44], [9.11, 8.14, 10.52], [4.4, 5.24, 10.77], [8.44, 10.59, 0.07], [1.99, 5.98, 0.13], [9.47, 3.19, 5.91], [5.36, 1.7, 7.5], [2.89, 6.19, 8.68], [5.11, 4.24, 8.2], [0.91, 8.28, 5.24], [0.42, 3.18, 4.09], [3.37, 8.14, 4.45], [2.82, 0.12, 7.15], [4.08, 0.03, 2.76], [8.91, 9.44, 6.88], [1.97, 1.43, 3.06], [0.01, 9.91, 0.07], [0.73, 4.27, 6.43], [10.83, 7.84, 7.54], [5.15, 6.38, 4.05], [9.78, 7.51, 3.51], [0.35, 3.95, 10.6], [8.43, 1.45, 2.47], [6.56, 10.45, 6.93], [9.71, 10.31, 8.88], [1.38, 7.09, 3.04], [1.18, 1.66, 6.48], [6.13, 5.45, 1.83], [8.93, 7.07, 5.79]], "Si": [[6.88, 10.85, 10.77], [7.09, 0.57, 2.38], [8.21, 6.91, 9.92], [9.57, 9.69, 10.37], [5.44, 8.05, 0.08], [5.75, 0.25, 8.07], [9.24, 2.45, 1.52], [1.01, 8.68, 6.8], [10.67, 4.05, 5.22], [1.74, 3.13, 6.98], [0.44, 2.77, 9.49], [1.01, 2.66, 2.7], [10.9, 6.38, 3.02], [8.37, 4.09, 0.06], [1.26, 10.87, 10.63], [1.02, 4.86, 0.77], [5.95, 5.35, 0.2], [3.08, 9.88, 8.21], [5.89, 6.81, 2.68], [6.08, 3.16, 7.37], [2.5, 0.03, 2.48], [3.3, 6.3, 10.24], [9.11, 2.43, 7.31], [9.23, 7.87, 7.16], [4.37, 4.61, 6.75], [4.46, 7.24, 5.23], [1.87, 8.34, 3.94], [6.11, 9.66, 5.63]]}}, "density": {"method": "The volume that VASP's r²SCAN+rVV10 gave after the learned potential's quench.", "known_error": "It was 4% from the measured density (root mean square) in 45 oxide glasses and dense films.", "g_per_cm3": 2.31}, "thermal_conductivity": {"method": "Calculated by the harmonic theory of Allen and Feldman, in r²SCAN+rVV10 without spin, by our plane-wave PAW DFT code. That relaxed the cell's atoms again at its volume, to 0.003 eV/Å, and found its force constants by perturbation theory, at 500 eV and Γ. They were interpolated to 4×4×4 wavevectors, with the long-ranged forces of the Born charges. A mode's diffusivity sums its couplings to the others by the heat flux, and we gave that sum's delta function a Gaussian's standard deviation of 1.7 meV, which is four spacings of the lower half of the modes. The modes have Bose–Einstein statistics, and the structure is frozen at every temperature. Anharmonicity, the long free paths of sound waves, any electrons' heat and a film's interfaces are left out.", "known_error": "It usually reads low, and it failed its check on films. For about 55 bulk oxide glasses at room temperature, it gave a median 0.8 of the measured value, and 0.65 to 1.1 for eight in ten. About a quarter of those were measured as diffusivities, which we multiplied by our own heat capacities. For 19 oxide and nitride films the median was 0.8 too, but that range was 0.5 to 1.6, and it predicted the changes between one laboratory's films no better than assuming none. In–Zn and In–Ga–Zn oxides read 0.45 to 0.75, and no oxide of Hf or Zr could be checked. Other temperatures are nearly unchecked, and the cold values can be much lower still, as Si₃N₄'s was at 100 K.", "at_300_k_w_per_m_k": 0.882, "along_x_y_and_z_at_300_k_w_per_m_k": [0.82, 0.952, 0.875], "by_temperature_w_per_m_k": {"100 K": 0.417, "150 K": 0.593, "200 K": 0.718, "250 K": 0.811, "300 K": 0.882, "400 K": 0.981, "500 K": 1.04, "600 K": 1.08}}, "dielectric_response": {"method": "Perturbation theory in r²SCAN+rVV10 by our DFT code, on a shifted 2×2×2 mesh, with the ions' part from the harmonic modes at Γ. One soft mode can dominate that part in a cell.", "known_error": "These weren't themselves checked against measurements. In 356 oxide cells both constants were a median 2% above those of a method in VASP, whose static constant erred by about 25% against measured oxides. That one was 1.6 to 1.8 times too high for five of nine films with much La or Zr, and only 0.4 to 0.6 of the four highest measured constants, those of Nb₂O₅, SrTa₂O₆, LaLuO₃ and a bismuth borate.", "electronic_dielectric_constant": 2.28, "static_dielectric_constant": 3.97, "mean_born_charges_e": {"B": 2.14, "N": -1.91, "O": -1.61, "Si": 3.2}}, "run_times": ["r²SCAN+rVV10 relaxation, perturbation theory with a field and Allen–Feldman sums in our DFT code (97 atoms): 337 s on 16 vCPUs (AMD EPYC)."]}